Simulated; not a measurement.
{"formula": "Ta3NbFe2", "space_group": "P4/mmm", "property": "altermagnetism and spin splitting", "method": {"name": "r²SCAN", "program": "dft", "known_error": "Its classing of a given order agreed with a second analysis for all 137 antiferromagnets in our tests, so it is as sure as the calculated order and structure."}, "notes": ["The values leave out spin–orbit coupling.", "The remaining notes are on the crystal's structure and ground state.", "r²SCAN puts the magnetic metals Cr, Fe and Co too low in energy beside many of their compounds, so one that has been made can seem unstable, most of all where that element is among its competing phases.", "r²SCAN can give a metal moments that are too large, or that the real one lacks, and can choose the wrong order."], "caution": "The crystal's structure or ground state is in some doubt; see the notes after the results.", "values": {"is_altermagnet": false, "largest_spin_moment_within_a_sphere_μB": 1.8}, "structure": {"cell": {"a": 3.138, "c": 9.565}, "sites": [["Ta", "1a", 0, 0, 0], ["Ta", "2g", 0, 0, 0.3159], ["Nb", "1d", 0.5, 0.5, 0.5], ["Fe", "2h", 0.5, 0.5, 0.158]], "relaxed_in": "r²SCAN", "starting_structure": "a calculated one from the Alexandria database"}, "ground_state": {"method": "r²SCAN", "program": "dft", "energy_above_hull_meV_per_atom": 72, "magnetic_order": "antiferromagnetic", "kind_of_order_is_decided_in_this_method": false}, "notes_on_the_results": {"notes": ["In the calculated order, spins are parallel out to 6.28 Å, and opposed in all of the Fe–Fe pairs at 6.54 Å and in none at 6.97 Å. The real crystal's pattern can be another.", "It isn't an altermagnet, since a translation takes one spin's atoms to the other's, which makes the two spins' bands the same at every k-point. None of the orders that were searched is one.", "The remaining notes are on the crystal's structure and ground state.", "The magnetic order is undecided, since the lowest states are too close to rank with confidence."]}}